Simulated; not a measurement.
{"material": "amorphous Si₀.₈Zr₀.₂O₂ on 4H-SiC", "family": "amorphous insulators on GaN and silicon carbide", "design": {"channel": "4H-SiC", "host": "Si", "guest": "Zr", "share": 0.2, "nitrogen": 0}, "what": "one periodic stack of amorphous Si₀.₈Zr₀.₂O₂ and 4H-SiC(0001), with two interfaces", "formula": "Zr7C120H24O82Si148", "method": "Quenched from the melt with the learned potential PET-MAD, and partly relaxed in r²SCAN with the channel's inner planes held. The barriers use this stack's line-up, HSE06 edges for the channel, and dielectric-dependent PBE0 edges for the vibrating glass. The channel is two mirrored halves, whose backs are capped with hydrogen and face each other across a gap.", "check_against_measurements": {"summary": "Barriers for holes were compared with 18 photoemission values from three groups, mostly of simple oxides on GaN. A change of insulator within one group's values was 0.63 eV off, against 1.03 eV for predicting no change, but among the metal oxides alone it was hardly better than predicting no change. Barriers for electrons failed the same check (1.6 eV off, no better than no change), and oxynitrides, the interface's own dipole and the other properties are unchecked.", "properties": {"barrier for holes": {"bar": "missed, with an error in a change of 0.63 eV, where 0.5 was allowed and predicting no change gives 1.03", "least_change_taken_as_resolved": "0.65 eV"}}, "failed": {"barrier for electrons": "an error in a change of 1.63 eV, against a bar of 0.50 and 1.60 for predicting no change"}}, "known_limit": "Against 12 measured cases on GaN and SiC, ten of this method's conduction edges were within about 0.8 eV, as often high as low. MgO's was about 3 eV too low, and that of an oxide of Al and Ti 1.5 eV too high. So a change in the barrier for electrons between insulators was no better than predicting none.", "caveats": ["By our own rule, a cell is partly crystallised if its cations' strongest Bragg peak is over half a perfect crystal's. Glassy ones have 0.15 to 0.4 of it, and some lie between.", "The hybrid's gaps of these glasses can miss those of real films by about 2 eV either way. Silica's is 9.9 eV against a measured 8.9 (Afanas'ev and Stesmans, 2000), and MgO's barriers on GaN are 2.3 eV for holes and 0.1 for electrons, against a measured 1.2 and 2.8 (Supardan and colleagues, 2019)."], "against_photoemission": "This very pair wasn't compared. In the check's SiO₂ on 4H-SiC, the insulator's conduction edge over the channel's valence edge is 0.13 eV above one group's measured value, and the barrier for holes is 0.88 eV above one group's measured value. This design may miss by another amount.", "quench_ps": 13.8, "partly_crystallised": false, "strongest_bragg_peak_of_the_cations": 0.172, "barriers_ev": {"electrons": 2.604, "holes": 3.24}, "r2scan_gap_at_one_k_point_ev": 2.25, "largest_force_left_ev_angstrom": 0.103, "structure_from_learned_potential": {"lattice_angstrom": [[9.228, 5.328, 0.0], [-9.228, 5.328, 0.0], [0.0, 0.0, 46.195]], "sites_fractional": [["Si", 0.9919, 0.503, 0.5949], ["Si", 0.1694, 0.8445, 0.5918], ["Si", 0.9961, 0.0117, 0.5967], ["Si", 0.1684, 0.3398, 0.5937], ["Si", 0.3277, 0.6746, 0.5939], ["Si", 0.3325, 0.1733, 0.5928], ["Si", 0.4988, 0.5038, 0.5922], ["Si", 0.6644, 0.833, 0.5934], ["Si", 0.502, 0.0078, 0.5915], ["Si", 0.6633, 0.3349, 0.5923], ["Si", 0.8388, 0.6714, 0.5953], ["Si", 0.826, 0.169, 0.5942], ["C", 0.1602, 0.67, 0.5798], ["C", 0.3353, 0.0081, 0.5787], ["C", 0.1634, 0.1704, 0.58], ["C", 0.3323, 0.5084, 0.5798], ["C", 0.4981, 0.8363, 0.58], ["C", 0.4987, 0.3373, 0.5787], ["C", 0.6697, 0.6686, 0.5806], ["C", 0.8299, 0.0036, 0.5807], ["C", 0.6667, 0.1717, 0.5777], ["C", 0.8302, 0.5035, 0.5798], ["C", 0.9994, 0.8431, 0.5816], ["C", 0.9981, 0.3371, 0.582], ["Si", 0.1651, 0.6665, 0.5389], ["Si", 0.3338, 0.0018, 0.5382], ["Si", 0.1654, 0.1666, 0.5391], ["Si", 0.3329, 0.5016, 0.5389], ["Si", 0.4997, 0.8335, 0.5389], ["Si", 0.4998, 0.3337, 0.5384], ["Si", 0.6677, 0.6666, 0.5391], ["Si", 0.8331, 0.0008, 0.5394], ["Si", 0.6669, 0.1674, 0.538], ["Si", 0.8328, 0.5009, 0.5389], ["Si", 0.9994, 0.8355, 0.5396], ["Si", 0.9996, 0.334, 0.5397], ["C", 0.1667, 0.5, 0.5252], ["C", 0.3333, 0.8333, 0.5252], ["C", 0.1667, 1.0, 0.5252], ["C", 0.3333, 0.3333, 0.5252], ["C", 0.5, 0.6667, 0.5252], ["C", 0.5, 0.1667, 0.5252], ["C", 0.6667, 0.5, 0.5252], ["C", 0.8333, 0.8333, 0.5252], ["C", 0.6667, 1.0, 0.5252], ["C", 0.8333, 0.3333, 0.5252], ["C", 0.0, 0.6667, 0.5252], ["C", 0.0, 0.1667, 0.5252], ["Si", 0.1667, 0.5, 0.4842], ["Si", 0.3333, 0.8333, 0.4842], ["Si", 0.1667, 1.0, 0.4842], ["Si", 0.3333, 0.3333, 0.4842], ["Si", 0.5, 0.6667, 0.4842], ["Si", 0.5, 0.1667, 0.4842], ["Si", 0.6667, 0.5, 0.4842], ["Si", 0.8333, 0.8333, 0.4842], ["Si", 0.6667, 1.0, 0.4842], ["Si", 0.8333, 0.3333, 0.4842], ["Si", 0.0, 0.6667, 0.4842], ["Si", 0.0, 0.1667, 0.4842], ["C", 0.1667, 0.6667, 0.4706], ["C", 0.3333, 0.0, 0.4706], ["C", 0.1667, 0.1667, 0.4706], ["C", 0.3333, 0.5, 0.4706], ["C", 0.5, 0.8333, 0.4706], ["C", 0.5, 0.3333, 0.4706], ["C", 0.6667, 0.6667, 0.4706], ["C", 0.8333, 0.0, 0.4706], ["C", 0.6667, 0.1667, 0.4706], ["C", 0.8333, 0.5, 0.4706], ["C", 0.0, 0.8333, 0.4706], ["C", 0.0, 0.3333, 0.4706], ["Si", 0.1667, 0.6667, 0.4297], ["Si", 0.3333, 0.0, 0.4297], ["Si", 0.1667, 0.1667, 0.4297], ["Si", 0.3333, 0.5, 0.4297], ["Si", 0.5, 0.8333, 0.4297], ["Si", 0.5, 0.3333, 0.4297], ["Si", 0.6667, 0.6667, 0.4297], ["Si", 0.8333, 0.0, 0.4297], ["Si", 0.6667, 0.1667, 0.4297], ["Si", 0.8333, 0.5, 0.4297], ["Si", 0.0, 0.8333, 0.4297], ["Si", 0.0, 0.3333, 0.4297], ["C", 1.0, 0.5, 0.4162], ["C", 0.1667, 0.8333, 0.4162], ["C", 0.0, 0.0, 0.4162], ["C", 0.1667, 0.3333, 0.4162], ["C", 0.3333, 0.6667, 0.4162], ["C", 0.3333, 0.1667, 0.4162], ["C", 0.5, 0.5, 0.4162], ["C", 0.6667, 0.8333, 0.4162], ["C", 0.5, 1.0, 0.4162], ["C", 0.6667, 0.3333, 0.4162], ["C", 0.8333, 0.6667, 0.4162], ["C", 0.8333, 0.1667, 0.4162], ["Si", 1.0, 0.5, 0.3752], ["Si", 0.1667, 0.8333, 0.3752], ["Si", 0.0, 0.0, 0.3752], ["Si", 0.1667, 0.3333, 0.3752], ["Si", 0.3333, 0.6667, 0.3752], ["Si", 0.3333, 0.1667, 0.3752], ["Si", 0.5, 0.5, 0.3752], ["Si", 0.6667, 0.8333, 0.3752], ["Si", 0.5, 1.0, 0.3752], ["Si", 0.6667, 0.3333, 0.3752], ["Si", 0.8333, 0.6667, 0.3752], ["Si", 0.8333, 0.1667, 0.3752], ["C", 0.1667, 0.6667, 0.3616], ["C", 0.3333, 0.0, 0.3616], ["C", 0.1667, 0.1667, 0.3616], ["C", 0.3333, 0.5, 0.3616], ["C", 0.5, 0.8333, 0.3616], ["C", 0.5, 0.3333, 0.3616], ["C", 0.6667, 0.6667, 0.3616], ["C", 0.8333, 0.0, 0.3616], ["C", 0.6667, 0.1667, 0.3616], ["C", 0.8333, 0.5, 0.3616], ["C", 0.0, 0.8333, 0.3616], ["C", 0.0, 0.3333, 0.3616], ["H", 0.1667, 0.6667, 0.3384], ["H", 0.3333, 0.0, 0.3384], ["H", 0.1667, 0.1667, 0.3384], ["H", 0.3333, 0.5, 0.3384], ["H", 0.5, 0.8333, 0.3384], ["H", 0.5, 0.3333, 0.3384], ["H", 0.6667, 0.6667, 0.3384], ["H", 0.8333, 0.0, 0.3384], ["H", 0.6667, 0.1667, 0.3384], ["H", 0.8333, 0.5, 0.3384], ["H", 0.0, 0.8333, 0.3384], ["H", 0.0, 0.3333, 0.3384], ["Si", 0.0078, 0.5049, 0.9999], ["Si", 0.1676, 0.8326, 0.0013], ["Si", 0.9938, 0.9987, 0.9983], ["Si", 0.1655, 0.3303, 0.9991], ["Si", 0.3349, 0.6666, 0.002], ["Si", 0.3432, 0.1686, 0.9989], ["Si", 0.5005, 0.4987, 0.0012], ["Si", 0.6656, 0.8333, 0.003], ["Si", 0.4977, 0.9985, 0.0002], ["Si", 0.6743, 0.3338, 0.9996], ["Si", 0.8337, 0.6678, 0.9972], ["Si", 0.8324, 0.1648, 0.0029], ["C", 0.1687, 0.6677, 0.0153], ["C", 0.3337, 0.0003, 0.0138], ["C", 0.169, 0.1639, 0.0111], ["C", 0.3318, 0.4975, 0.0138], ["C", 0.4991, 0.8341, 0.0145], ["C", 0.5058, 0.3338, 0.0134], ["C", 0.6677, 0.6662, 0.0136], ["C", 0.8345, 0.9996, 0.0157], ["C", 0.6647, 0.1646, 0.0141], ["C", 0.8382, 0.5027, 0.0122], ["C", 0.9997, 0.8349, 0.012], ["C", 0.0009, 0.3346, 0.0133], ["Si", 0.1666, 0.6666, 0.0553], ["Si", 0.3333, 0.0003, 0.0547], ["Si", 0.167, 0.1656, 0.0535], ["Si", 0.3326, 0.4992, 0.0546], ["Si", 0.4996, 0.8338, 0.0551], ["Si", 0.5011, 0.3332, 0.0544], ["Si", 0.6674, 0.6664, 0.0545], ["Si", 0.8341, 0.9998, 0.0555], ["Si", 0.6658, 0.1662, 0.0548], ["Si", 0.8343, 0.5008, 0.0539], ["Si", 0.9995, 0.8338, 0.0538], ["Si", 0.0005, 0.3342, 0.0545], ["C", 0.1667, 0.5, 0.068], ["C", 0.3333, 0.8333, 0.068], ["C", 0.1667, 1.0, 0.068], ["C", 0.3333, 0.3333, 0.068], ["C", 0.5, 0.6667, 0.068], ["C", 0.5, 0.1667, 0.068], ["C", 0.6667, 0.5, 0.068], ["C", 0.8333, 0.8333, 0.068], ["C", 0.6667, 1.0, 0.068], ["C", 0.8333, 0.3333, 0.068], ["C", 0.0, 0.6667, 0.068], ["C", 0.0, 0.1667, 0.068], ["Si", 0.1667, 0.5, 0.109], ["Si", 0.3333, 0.8333, 0.109], ["Si", 0.1667, 1.0, 0.109], ["Si", 0.3333, 0.3333, 0.109], ["Si", 0.5, 0.6667, 0.109], ["Si", 0.5, 0.1667, 0.109], ["Si", 0.6667, 0.5, 0.109], ["Si", 0.8333, 0.8333, 0.109], ["Si", 0.6667, 1.0, 0.109], ["Si", 0.8333, 0.3333, 0.109], ["Si", 0.0, 0.6667, 0.109], ["Si", 0.0, 0.1667, 0.109], ["C", 0.1667, 0.6667, 0.1227], ["C", 0.3333, 0.0, 0.1227], ["C", 0.1667, 0.1667, 0.1227], ["C", 0.3333, 0.5, 0.1227], ["C", 0.5, 0.8333, 0.1227], ["C", 0.5, 0.3333, 0.1227], ["C", 0.6667, 0.6667, 0.1227], ["C", 0.8333, 0.0, 0.1227], ["C", 0.6667, 0.1667, 0.1227], ["C", 0.8333, 0.5, 0.1227], ["C", 0.0, 0.8333, 0.1227], ["C", 0.0, 0.3333, 0.1227], ["Si", 0.1667, 0.6667, 0.1635], ["Si", 0.3333, 0.0, 0.1635], ["Si", 0.1667, 0.1667, 0.1635], ["Si", 0.3333, 0.5, 0.1635], ["Si", 0.5, 0.8333, 0.1635], ["Si", 0.5, 0.3333, 0.1635], ["Si", 0.6667, 0.6667, 0.1635], ["Si", 0.8333, 0.0, 0.1635], ["Si", 0.6667, 0.1667, 0.1635], ["Si", 0.8333, 0.5, 0.1635], ["Si", 0.0, 0.8333, 0.1635], ["Si", 0.0, 0.3333, 0.1635], ["C", 1.0, 0.5, 0.177], ["C", 0.1667, 0.8333, 0.177], ["C", 0.0, 0.0, 0.177], ["C", 0.1667, 0.3333, 0.177], ["C", 0.3333, 0.6667, 0.177], ["C", 0.3333, 0.1667, 0.177], ["C", 0.5, 0.5, 0.177], ["C", 0.6667, 0.8333, 0.177], ["C", 0.5, 1.0, 0.177], ["C", 0.6667, 0.3333, 0.177], ["C", 0.8333, 0.6667, 0.177], ["C", 0.8333, 0.1667, 0.177], ["Si", 1.0, 0.5, 0.218], ["Si", 0.1667, 0.8333, 0.218], ["Si", 0.0, 0.0, 0.218], ["Si", 0.1667, 0.3333, 0.218], ["Si", 0.3333, 0.6667, 0.218], ["Si", 0.3333, 0.1667, 0.218], ["Si", 0.5, 0.5, 0.218], ["Si", 0.6667, 0.8333, 0.218], ["Si", 0.5, 1.0, 0.218], ["Si", 0.6667, 0.3333, 0.218], ["Si", 0.8333, 0.6667, 0.218], ["Si", 0.8333, 0.1667, 0.218], ["C", 0.1667, 0.6667, 0.2317], ["C", 0.3333, 0.0, 0.2317], ["C", 0.1667, 0.1667, 0.2317], ["C", 0.3333, 0.5, 0.2317], ["C", 0.5, 0.8333, 0.2317], ["C", 0.5, 0.3333, 0.2317], ["C", 0.6667, 0.6667, 0.2317], ["C", 0.8333, 0.0, 0.2317], ["C", 0.6667, 0.1667, 0.2317], ["C", 0.8333, 0.5, 0.2317], ["C", 0.0, 0.8333, 0.2317], ["C", 0.0, 0.3333, 0.2317], ["H", 0.1667, 0.6667, 0.2548], ["H", 0.3333, 0.0, 0.2548], ["H", 0.1667, 0.1667, 0.2548], ["H", 0.3333, 0.5, 0.2548], ["H", 0.5, 0.8333, 0.2548], ["H", 0.5, 0.3333, 0.2548], ["H", 0.6667, 0.6667, 0.2548], ["H", 0.8333, 0.0, 0.2548], ["H", 0.6667, 0.1667, 0.2548], ["H", 0.8333, 0.5, 0.2548], ["H", 0.0, 0.8333, 0.2548], ["H", 0.0, 0.3333, 0.2548], ["O", 0.8672, 0.675, 0.631], ["O", 0.1711, 0.0514, 0.8715], ["Si", 0.4286, 0.8053, 0.6946], ["O", 0.4882, 0.178, 0.8123], ["Zr", 0.8286, 0.6849, 0.917], ["O", 0.2857, 0.6676, 0.7078], ["O", 0.4008, 0.6257, 0.8154], ["Si", 0.1335, 0.7582, 0.7783], ["O", 0.6594, 0.3147, 0.6276], ["O", 0.5101, 0.4156, 0.9035], ["Zr", 0.4686, 0.5438, 0.9275], ["O", 0.9732, 0.178, 0.6854], ["O", 0.6565, 0.7129, 0.9207], ["O", 0.9561, 0.4133, 0.6869], ["Si", 0.3451, 0.649, 0.7843], ["O", 0.3675, 0.0761, 0.7072], ["O", 0.6038, 0.6963, 0.729], ["O", 0.0858, 0.0183, 0.6824], ["O", 0.6067, 0.8021, 0.8549], ["Si", 0.3673, 0.1005, 0.784], ["Si", 0.6599, 0.7712, 0.6616], ["O", 0.6037, 0.162, 0.9201], ["O", 0.7569, 0.9896, 0.8155], ["O", 0.6911, 0.3211, 0.9645], ["Si", 0.8116, 0.6389, 0.7838], ["O", 0.7559, 0.7478, 0.7957], ["Si", 0.1167, 0.1626, 0.7997], ["O", 0.7514, 0.624, 0.8755], ["O", 0.5855, 0.3667, 0.7148], ["Si", 0.9288, 0.2751, 0.7055], ["O", 0.1783, 0.8161, 0.9659], ["O", 0.3119, 0.695, 0.629], ["O", 0.2476, 0.9292, 0.7858], ["O", 0.5974, 0.3614, 0.8535], ["Si", 0.5969, 0.8286, 0.7436], ["O", 0.7954, 0.6102, 0.7502], ["O", 0.3289, 0.6749, 0.9663], ["Si", 0.4356, 0.0878, 0.9421], ["O", 0.248, 0.8574, 0.874], ["O", 0.9862, 0.0355, 0.6319], ["Si", 0.3194, 0.7754, 0.8905], ["O", 0.7811, 0.4782, 0.9181], ["O", 0.8358, 0.673, 0.9627], ["O", 0.4759, 0.5226, 0.8573], ["Si", 0.7999, 0.9947, 0.9532], ["O", 0.0995, 0.7155, 0.7446], ["Si", 0.2598, 0.7915, 0.6477], ["O", 0.0733, 0.2101, 0.8924], ["O", 0.7851, 0.2041, 0.7247], ["Zr", 0.0771, 0.5963, 0.7094], ["O", 0.797, 0.1659, 0.6293], ["Zr", 0.6904, 0.5755, 0.7107], ["O", 0.4818, 0.1463, 0.7589], ["Si", 0.8112, 0.92, 0.7898], ["O", 0.335, 0.1972, 0.628], ["O", 0.9865, 0.001, 0.7919], ["O", 0.7566, 0.0107, 0.9206], ["Zr", 0.0824, 0.3309, 0.9249], ["O", 0.4808, 0.787, 0.77], ["O", 0.1508, 0.3161, 0.9643], ["Si", 0.9601, 0.0376, 0.6675], ["O", 0.8007, 0.9091, 0.6757], ["O", 0.5135, 0.7551, 0.6741], ["O", 0.2987, 0.5134, 0.763], ["Si", 0.4553, 0.657, 0.848], ["O", 0.2731, 0.1805, 0.7914], ["O", 0.5148, 0.0264, 0.6266], ["O", 0.1088, 0.693, 0.6666], ["O", 0.4899, 0.49, 0.9666], ["Si", 0.1706, 0.3575, 0.7522], ["O", 0.6579, 0.6277, 0.6713], ["Si", 0.5958, 0.3407, 0.8198], ["O", 0.0879, 0.2765, 0.7821], ["O", 0.6633, 0.8147, 0.6279], ["O", 0.1122, 0.1953, 0.8341], ["O", 0.6959, 0.0672, 0.8696], ["O", 0.9772, 0.6999, 0.795], ["O", 0.21, 0.6721, 0.7917], ["O", 0.046, 0.5304, 0.964], ["Si", 0.7544, 0.3327, 0.9318], ["O", 0.9688, 0.5044, 0.6302], ["Si", 0.9366, 0.6049, 0.6533], ["O", 0.4803, 0.4855, 0.6273], ["Si", 0.5926, 0.4889, 0.8731], ["O", 0.0323, 0.8413, 0.909], ["O", 0.2228, 0.2588, 0.7363], ["Si", 0.7405, 0.9626, 0.85], ["O", 0.699, 0.4757, 0.8009], ["O", 0.4845, 0.9997, 0.9642], ["O", 0.063, 0.3829, 0.7304], ["O", 0.1958, 0.8666, 0.6267], ["Si", 0.3398, 0.3443, 0.6411], ["Si", 0.6369, 0.0309, 0.9026], ["O", 0.8918, 0.984, 0.8626], ["O", 0.8755, 0.5951, 0.6865], ["Si", 0.1843, 0.9416, 0.8933], ["Zr", 0.2615, 0.1724, 0.7015], ["O", 0.2086, 0.6998, 0.9179], ["O", 0.9505, 0.9944, 0.9626], ["O", 0.3811, 0.1729, 0.9637], ["O", 0.6374, 0.1668, 0.6758], ["O", 0.3432, 0.3419, 0.6752], ["O", 0.1944, 0.3446, 0.6289], ["O", 0.5388, 0.9099, 0.7203], ["O", 0.8868, 0.3132, 0.9221], ["O", 0.3372, 0.6678, 0.8689], ["Si", 0.1903, 0.6811, 0.9521], ["Si", 0.0617, 0.112, 0.8649], ["O", 0.6661, 0.8538, 0.9679], ["O", 0.7516, 0.9408, 0.7592], ["O", 0.3691, 0.8843, 0.673], ["O", 0.8243, 0.1454, 0.9678], ["Zr", 0.5791, 0.1772, 0.718], ["Si", 0.6525, 0.1691, 0.6422], ["O", 0.478, 0.8893, 0.9048], ["O", 0.3151, 0.0252, 0.9176], ["O", 0.2681, 0.4954, 0.9168]]}, "structure_after_r2scan": {"lattice_angstrom": [[9.228, 5.328, 0.0], [-9.228, 5.328, 0.0], [0.0, 0.0, 46.195]], "sites_fractional": [["Si", 0.9937, 0.4999, 0.5941], ["Si", 0.1714, 0.8411, 0.592], ["Si", 0.9988, 0.0081, 0.596], ["Si", 0.1688, 0.3369, 0.5934], ["Si", 0.3288, 0.6702, 0.5933], ["Si", 0.3336, 0.1716, 0.5926], ["Si", 0.4991, 0.5012, 0.5918], ["Si", 0.6675, 0.8303, 0.5937], ["Si", 0.5028, 0.0052, 0.5916], ["Si", 0.6642, 0.3323, 0.5921], ["Si", 0.8396, 0.6681, 0.5947], ["Si", 0.8277, 0.1665, 0.5937], ["C", 0.1618, 0.6676, 0.5796], ["C", 0.3359, 0.0059, 0.5789], ["C", 0.1647, 0.1683, 0.5797], ["C", 0.3327, 0.5055, 0.5794], ["C", 0.5002, 0.834, 0.5805], ["C", 0.5002, 0.3353, 0.5786], ["C", 0.6703, 0.666, 0.5803], ["C", 0.8316, 0.0012, 0.5807], ["C", 0.6673, 0.1692, 0.5777], ["C", 0.8311, 0.5007, 0.5796], ["C", 0.0013, 0.84, 0.5815], ["C", 0.9991, 0.3346, 0.5816], ["Si", 0.1653, 0.6661, 0.5388], ["Si", 0.334, 0.0016, 0.5384], ["Si", 0.1657, 0.1663, 0.539], ["Si", 0.3329, 0.5012, 0.5387], ["Si", 0.5002, 0.8332, 0.5391], ["Si", 0.5002, 0.3334, 0.5384], ["Si", 0.6678, 0.6661, 0.5391], ["Si", 0.8332, 0.0003, 0.5394], ["Si", 0.6669, 0.167, 0.538], ["Si", 0.8327, 0.5002, 0.5388], ["Si", 0.9999, 0.8349, 0.5395], ["Si", 0.9998, 0.3335, 0.5395], ["C", 0.1667, 0.5, 0.5252], ["C", 0.3333, 0.8333, 0.5252], ["C", 0.1667, 1.0, 0.5252], ["C", 0.3333, 0.3333, 0.5252], ["C", 0.5, 0.6667, 0.5252], ["C", 0.5, 0.1667, 0.5252], ["C", 0.6667, 0.5, 0.5252], ["C", 0.8333, 0.8333, 0.5252], ["C", 0.6667, 1.0, 0.5252], ["C", 0.8333, 0.3333, 0.5252], ["C", 0.0, 0.6667, 0.5252], ["C", 0.0, 0.1667, 0.5252], ["Si", 0.1667, 0.5, 0.4842], ["Si", 0.3333, 0.8333, 0.4842], ["Si", 0.1667, 1.0, 0.4842], ["Si", 0.3333, 0.3333, 0.4842], ["Si", 0.5, 0.6667, 0.4842], ["Si", 0.5, 0.1667, 0.4842], ["Si", 0.6667, 0.5, 0.4842], ["Si", 0.8333, 0.8333, 0.4842], ["Si", 0.6667, 1.0, 0.4842], ["Si", 0.8333, 0.3333, 0.4842], ["Si", 0.0, 0.6667, 0.4842], ["Si", 0.0, 0.1667, 0.4842], ["C", 0.1667, 0.6667, 0.4706], ["C", 0.3333, 0.0, 0.4706], ["C", 0.1667, 0.1667, 0.4706], ["C", 0.3333, 0.5, 0.4706], ["C", 0.5, 0.8333, 0.4706], ["C", 0.5, 0.3333, 0.4706], ["C", 0.6667, 0.6667, 0.4706], ["C", 0.8333, 0.0, 0.4706], ["C", 0.6667, 0.1667, 0.4706], ["C", 0.8333, 0.5, 0.4706], ["C", 0.0, 0.8333, 0.4706], ["C", 0.0, 0.3333, 0.4706], ["Si", 0.1667, 0.6667, 0.4297], ["Si", 0.3333, 0.0, 0.4297], ["Si", 0.1667, 0.1667, 0.4297], ["Si", 0.3333, 0.5, 0.4297], ["Si", 0.5, 0.8333, 0.4297], ["Si", 0.5, 0.3333, 0.4297], ["Si", 0.6667, 0.6667, 0.4297], ["Si", 0.8333, 0.0, 0.4297], ["Si", 0.6667, 0.1667, 0.4297], ["Si", 0.8333, 0.5, 0.4297], ["Si", 0.0, 0.8333, 0.4297], ["Si", 0.0, 0.3333, 0.4297], ["C", 1.0, 0.5, 0.4162], ["C", 0.1667, 0.8333, 0.4162], ["C", 0.0, 0.0, 0.4162], ["C", 0.1667, 0.3333, 0.4162], ["C", 0.3333, 0.6667, 0.4162], ["C", 0.3333, 0.1667, 0.4162], ["C", 0.5, 0.5, 0.4162], ["C", 0.6667, 0.8333, 0.4162], ["C", 0.5, 1.0, 0.4162], ["C", 0.6667, 0.3333, 0.4162], ["C", 0.8333, 0.6667, 0.4162], ["C", 0.8333, 0.1667, 0.4162], ["Si", 1.0, 0.5, 0.3752], ["Si", 0.1667, 0.8333, 0.3752], ["Si", 0.0, 0.0, 0.3752], ["Si", 0.1667, 0.3333, 0.3752], ["Si", 0.3333, 0.6667, 0.3752], ["Si", 0.3333, 0.1667, 0.3752], ["Si", 0.5, 0.5, 0.3752], ["Si", 0.6667, 0.8333, 0.3752], ["Si", 0.5, 1.0, 0.3752], ["Si", 0.6667, 0.3333, 0.3752], ["Si", 0.8333, 0.6667, 0.3752], ["Si", 0.8333, 0.1667, 0.3752], ["C", 0.1667, 0.6667, 0.3616], ["C", 0.3333, 0.0, 0.3616], ["C", 0.1667, 0.1667, 0.3616], ["C", 0.3333, 0.5, 0.3616], ["C", 0.5, 0.8333, 0.3616], ["C", 0.5, 0.3333, 0.3616], ["C", 0.6667, 0.6667, 0.3616], ["C", 0.8333, 0.0, 0.3616], ["C", 0.6667, 0.1667, 0.3616], ["C", 0.8333, 0.5, 0.3616], ["C", 0.0, 0.8333, 0.3616], ["C", 0.0, 0.3333, 0.3616], ["H", 0.1667, 0.6667, 0.3384], ["H", 0.3333, 0.0, 0.3384], ["H", 0.1667, 0.1667, 0.3384], ["H", 0.3333, 0.5, 0.3384], ["H", 0.5, 0.8333, 0.3384], ["H", 0.5, 0.3333, 0.3384], ["H", 0.6667, 0.6667, 0.3384], ["H", 0.8333, 0.0, 0.3384], ["H", 0.6667, 0.1667, 0.3384], ["H", 0.8333, 0.5, 0.3384], ["H", 0.0, 0.8333, 0.3384], ["H", 0.0, 0.3333, 0.3384], ["Si", 0.0058, 0.501, 0.9999], ["Si", 0.1666, 0.8292, 0.0008], ["Si", 0.9937, 0.9962, 0.9983], ["Si", 0.1658, 0.3279, 0.9988], ["Si", 0.3339, 0.6635, 0.0018], ["Si", 0.3421, 0.1654, 0.9986], ["Si", 0.4995, 0.4959, 0.0007], ["Si", 0.6643, 0.8293, 0.0026], ["Si", 0.4972, 0.9954, 0.0003], ["Si", 0.6728, 0.33, 0.9993], ["Si", 0.832, 0.6644, 0.9968], ["Si", 0.8313, 0.1615, 0.0025], ["C", 0.1677, 0.6648, 0.0151], ["C", 0.3325, 0.9971, 0.0136], ["C", 0.1687, 0.1616, 0.011], ["C", 0.3315, 0.4952, 0.0136], ["C", 0.4985, 0.831, 0.0143], ["C", 0.5049, 0.331, 0.0131], ["C", 0.6669, 0.6632, 0.0134], ["C", 0.8334, 0.9968, 0.0154], ["C", 0.6645, 0.1621, 0.014], ["C", 0.8365, 0.4995, 0.0119], ["C", 0.999, 0.8318, 0.0116], ["C", 0.0001, 0.3312, 0.013], ["Si", 0.1665, 0.6661, 0.0552], ["Si", 0.333, 0.9997, 0.0545], ["Si", 0.167, 0.1651, 0.0535], ["Si", 0.3325, 0.4989, 0.0545], ["Si", 0.4994, 0.8332, 0.055], ["Si", 0.5011, 0.3327, 0.0542], ["Si", 0.6671, 0.6659, 0.0543], ["Si", 0.8338, 0.9993, 0.0553], ["Si", 0.6657, 0.1657, 0.0547], ["Si", 0.8339, 0.5002, 0.0537], ["Si", 0.9994, 0.8333, 0.0536], ["Si", 0.0003, 0.3335, 0.0544], ["C", 0.1667, 0.5, 0.068], ["C", 0.3333, 0.8333, 0.068], ["C", 0.1667, 1.0, 0.068], ["C", 0.3333, 0.3333, 0.068], ["C", 0.5, 0.6667, 0.068], ["C", 0.5, 0.1667, 0.068], ["C", 0.6667, 0.5, 0.068], ["C", 0.8333, 0.8333, 0.068], ["C", 0.6667, 1.0, 0.068], ["C", 0.8333, 0.3333, 0.068], ["C", 0.0, 0.6667, 0.068], ["C", 0.0, 0.1667, 0.068], ["Si", 0.1667, 0.5, 0.109], ["Si", 0.3333, 0.8333, 0.109], ["Si", 0.1667, 1.0, 0.109], ["Si", 0.3333, 0.3333, 0.109], ["Si", 0.5, 0.6667, 0.109], ["Si", 0.5, 0.1667, 0.109], ["Si", 0.6667, 0.5, 0.109], ["Si", 0.8333, 0.8333, 0.109], ["Si", 0.6667, 1.0, 0.109], ["Si", 0.8333, 0.3333, 0.109], ["Si", 0.0, 0.6667, 0.109], ["Si", 0.0, 0.1667, 0.109], ["C", 0.1667, 0.6667, 0.1227], ["C", 0.3333, 0.0, 0.1227], ["C", 0.1667, 0.1667, 0.1227], ["C", 0.3333, 0.5, 0.1227], ["C", 0.5, 0.8333, 0.1227], ["C", 0.5, 0.3333, 0.1227], ["C", 0.6667, 0.6667, 0.1227], ["C", 0.8333, 0.0, 0.1227], ["C", 0.6667, 0.1667, 0.1227], ["C", 0.8333, 0.5, 0.1227], ["C", 0.0, 0.8333, 0.1227], ["C", 0.0, 0.3333, 0.1227], ["Si", 0.1667, 0.6667, 0.1635], ["Si", 0.3333, 0.0, 0.1635], ["Si", 0.1667, 0.1667, 0.1635], ["Si", 0.3333, 0.5, 0.1635], ["Si", 0.5, 0.8333, 0.1635], ["Si", 0.5, 0.3333, 0.1635], ["Si", 0.6667, 0.6667, 0.1635], ["Si", 0.8333, 0.0, 0.1635], ["Si", 0.6667, 0.1667, 0.1635], ["Si", 0.8333, 0.5, 0.1635], ["Si", 0.0, 0.8333, 0.1635], ["Si", 0.0, 0.3333, 0.1635], ["C", 1.0, 0.5, 0.177], ["C", 0.1667, 0.8333, 0.177], ["C", 0.0, 0.0, 0.177], ["C", 0.1667, 0.3333, 0.177], ["C", 0.3333, 0.6667, 0.177], ["C", 0.3333, 0.1667, 0.177], ["C", 0.5, 0.5, 0.177], ["C", 0.6667, 0.8333, 0.177], ["C", 0.5, 1.0, 0.177], ["C", 0.6667, 0.3333, 0.177], ["C", 0.8333, 0.6667, 0.177], ["C", 0.8333, 0.1667, 0.177], ["Si", 1.0, 0.5, 0.218], ["Si", 0.1667, 0.8333, 0.218], ["Si", 0.0, 0.0, 0.218], ["Si", 0.1667, 0.3333, 0.218], ["Si", 0.3333, 0.6667, 0.218], ["Si", 0.3333, 0.1667, 0.218], ["Si", 0.5, 0.5, 0.218], ["Si", 0.6667, 0.8333, 0.218], ["Si", 0.5, 1.0, 0.218], ["Si", 0.6667, 0.3333, 0.218], ["Si", 0.8333, 0.6667, 0.218], ["Si", 0.8333, 0.1667, 0.218], ["C", 0.1667, 0.6667, 0.2317], ["C", 0.3333, 0.0, 0.2317], ["C", 0.1667, 0.1667, 0.2317], ["C", 0.3333, 0.5, 0.2317], ["C", 0.5, 0.8333, 0.2317], ["C", 0.5, 0.3333, 0.2317], ["C", 0.6667, 0.6667, 0.2317], ["C", 0.8333, 0.0, 0.2317], ["C", 0.6667, 0.1667, 0.2317], ["C", 0.8333, 0.5, 0.2317], ["C", 0.0, 0.8333, 0.2317], ["C", 0.0, 0.3333, 0.2317], ["H", 0.1667, 0.6667, 0.2548], ["H", 0.3333, 0.0, 0.2548], ["H", 0.1667, 0.1667, 0.2548], ["H", 0.3333, 0.5, 0.2548], ["H", 0.5, 0.8333, 0.2548], ["H", 0.5, 0.3333, 0.2548], ["H", 0.6667, 0.6667, 0.2548], ["H", 0.8333, 0.0, 0.2548], ["H", 0.6667, 0.1667, 0.2548], ["H", 0.8333, 0.5, 0.2548], ["H", 0.0, 0.8333, 0.2548], ["H", 0.0, 0.3333, 0.2548], ["O", 0.8687, 0.6688, 0.6305], ["O", 0.1689, 0.0368, 0.8725], ["Si", 0.4332, 0.7831, 0.6941], ["O", 0.4912, 0.1428, 0.8114], ["Zr", 0.8209, 0.669, 0.9164], ["O", 0.2882, 0.6384, 0.7046], ["O", 0.3989, 0.588, 0.8171], ["Si", 0.1348, 0.7243, 0.7783], ["O", 0.662, 0.3117, 0.6275], ["O", 0.5092, 0.379, 0.9049], ["Zr", 0.4584, 0.5123, 0.9258], ["O", 0.9583, 0.1482, 0.6849], ["O", 0.6408, 0.6861, 0.9186], ["O", 0.9617, 0.3913, 0.688], ["Si", 0.344, 0.6126, 0.7858], ["O", 0.3736, 0.0481, 0.7048], ["O", 0.6005, 0.6674, 0.7284], ["O", 0.1171, 0.0312, 0.681], ["O", 0.6005, 0.7745, 0.8554], ["Si", 0.3624, 0.0675, 0.7846], ["Si", 0.6758, 0.7571, 0.6611], ["O", 0.6027, 0.1495, 0.9195], ["O", 0.7539, 0.9534, 0.8159], ["O", 0.688, 0.3116, 0.9641], ["Si", 0.8092, 0.6012, 0.7824], ["O", 0.7536, 0.7102, 0.7944], ["Si", 0.1098, 0.1271, 0.8008], ["O", 0.7414, 0.5933, 0.8751], ["O", 0.556, 0.3322, 0.7126], ["Si", 0.9294, 0.2503, 0.7065], ["O", 0.1758, 0.8097, 0.9653], ["O", 0.3108, 0.6829, 0.6287], ["O", 0.2483, 0.8948, 0.7861], ["O", 0.572, 0.3364, 0.8511], ["Si", 0.5931, 0.7971, 0.7443], ["O", 0.7901, 0.5708, 0.7486], ["O", 0.3244, 0.6678, 0.9661], ["Si", 0.4338, 0.0797, 0.9423], ["O", 0.2439, 0.8432, 0.8743], ["O", 0.994, 0.0288, 0.6313], ["Si", 0.3148, 0.7604, 0.8906], ["O", 0.7859, 0.4679, 0.9182], ["O", 0.8309, 0.6672, 0.9621], ["O", 0.4584, 0.5005, 0.8646], ["Si", 0.7995, 0.9884, 0.9533], ["O", 0.1077, 0.6888, 0.7443], ["Si", 0.2608, 0.7794, 0.6478], ["O", 0.062, 0.1893, 0.8926], ["O", 0.7838, 0.1828, 0.7253], ["Zr", 0.0808, 0.5774, 0.7077], ["O", 0.7989, 0.1626, 0.6288], ["Zr", 0.6808, 0.5444, 0.7095], ["O", 0.4689, 0.1211, 0.7579], ["Si", 0.8079, 0.8831, 0.7903], ["O", 0.3362, 0.1966, 0.6278], ["O", 0.983, 0.9647, 0.7924], ["O", 0.7548, 0.9975, 0.9203], ["Zr", 0.0779, 0.316, 0.9247], ["O", 0.4787, 0.7506, 0.7711], ["O", 0.1541, 0.3129, 0.964], ["Si", 0.9763, 0.0247, 0.6671], ["O", 0.8301, 0.8751, 0.675], ["O", 0.539, 0.7586, 0.6744], ["O", 0.2993, 0.4779, 0.7644], ["Si", 0.4461, 0.6313, 0.85], ["O", 0.2674, 0.1438, 0.7941], ["O", 0.5164, 0.0248, 0.6268], ["O", 0.1078, 0.6841, 0.6666], ["O", 0.4887, 0.4845, 0.9662], ["Si", 0.1712, 0.3234, 0.7528], ["O", 0.6527, 0.6028, 0.6706], ["Si", 0.5892, 0.308, 0.8185], ["O", 0.0833, 0.2385, 0.7818], ["O", 0.6765, 0.8093, 0.6281], ["O", 0.0968, 0.1644, 0.8345], ["O", 0.6917, 0.0432, 0.8689], ["O", 0.9749, 0.6628, 0.7934], ["O", 0.2087, 0.6366, 0.7923], ["O", 0.0407, 0.5231, 0.9638], ["Si", 0.753, 0.32, 0.9317], ["O", 0.9716, 0.4986, 0.6296], ["Si", 0.9354, 0.5952, 0.6524], ["O", 0.4786, 0.4833, 0.6267], ["Si", 0.5813, 0.4586, 0.8741], ["O", 0.0271, 0.8241, 0.9089], ["O", 0.2323, 0.2311, 0.7373], ["Si", 0.7352, 0.9336, 0.8506], ["O", 0.6991, 0.4385, 0.7995], ["O", 0.4839, 0.9937, 0.9642], ["O", 0.0652, 0.3481, 0.7309], ["O", 0.2004, 0.8583, 0.627], ["Si", 0.3392, 0.3425, 0.641], ["Si", 0.6341, 0.0153, 0.9023], ["O", 0.8846, 0.9547, 0.8643], ["O", 0.8697, 0.5682, 0.6853], ["Si", 0.181, 0.9261, 0.8941], ["Zr", 0.2962, 0.1757, 0.7015], ["O", 0.2035, 0.6836, 0.9178], ["O", 0.9516, 0.992, 0.9625], ["O", 0.3778, 0.1658, 0.9631], ["O", 0.6442, 0.1624, 0.6758], ["O", 0.346, 0.343, 0.6751], ["O", 0.1942, 0.3417, 0.6285], ["O", 0.5338, 0.8809, 0.7219], ["O", 0.8836, 0.299, 0.9211], ["O", 0.328, 0.655, 0.8677], ["Si", 0.1857, 0.6726, 0.9522], ["Si", 0.0527, 0.0881, 0.8659], ["O", 0.6663, 0.8466, 0.9674], ["O", 0.7491, 0.9072, 0.7597], ["O", 0.3749, 0.8636, 0.6728], ["O", 0.8215, 0.1393, 0.9672], ["Zr", 0.5766, 0.1512, 0.7179], ["Si", 0.6562, 0.1662, 0.6419], ["O", 0.4745, 0.8749, 0.9044], ["O", 0.3133, 0.0116, 0.9178], ["O", 0.2624, 0.4763, 0.9145]]}, "definitions": "The barrier for holes is the channel's valence edge less the insulator's, and that for electrons is the insulator's conduction edge less the channel's. By our own rule, the glass's valence edge passes over one filled level for every 20 anions, which in oxides usually puts it 0.2 to 0.7 eV under the highest, and with nitrogen can put it further. Its conduction edge passes over up to as many empty levels that are spread over fewer than ten atoms.", "run_times": ["r²SCAN and HSE06 on the channel's crystal (8 atoms): 8 s on 16 vCPUs (Intel Xeon).", "melt, quench and vibrations of the glass with PET-MAD, 6 runs (105 atoms): 2,096 to 2,919 s each on 4 vCPUs (AMD EPYC).", "r²SCAN relaxation of the glass in the DFT code, 6 runs (105 atoms): 147 to 298 s each on 16 vCPUs (AMD EPYC, Intel Xeon).", "levels of the glass in the DFT code, once with HSE06 and twice with dielectric-dependent PBE0, 6 runs (105 atoms): 172 to 448 s each on 16 vCPUs (AMD EPYC, Intel Xeon).", "melt and quench of the insulator on the channel with PET-MAD, 10 runs (285 atoms): 717 to 1,153 s each on 16 vCPUs (AMD EPYC, Intel Xeon).", "r²SCAN relaxation of the stack in the DFT code, 10 runs (381 atoms): 196 to 439 s each on 16 vCPUs (Intel Xeon)."]}